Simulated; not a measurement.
{"formula": "AcAlSeO6", "space_group": "P312", "property": "electric field gradients and quadrupole couplings", "method": {"name": "r²SCAN", "program": "dft", "known_error": "In our tests on 74 crystals, 83 quadrupole couplings of various elements lay typically 10% from the measured ones, and within 25% four times in five, though small ones can be far off."}, "notes": ["The gradients are for atoms at rest. Vzz is the tensor's principal value of largest size. A coupling is the size of eQVzz/h, for the isotope's tabulated quadrupole moment Q (Stone, IAEA, INDC(NDS)-0833, 2021).", "We haven't compared a gradient at Ac with measurement, so the known error doesn't cover it.", "The values leave out spin–orbit coupling.", "The remaining notes are on the crystal's structure and ground state.", "The gap in r²SCAN is typically 20 to 30% too narrow, by our tests."], "values": {"sites": {"Al": {"Vzz_1e21_V_per_m2": 0.49, "asymmetry": 0.0, "Vzz_axis": "along c", "isotope": "27Al", "quadrupole_coupling_size_MHz": 1.75, "highest_NQR_line_MHz": 0.526}, "Ac": {"Vzz_1e21_V_per_m2": -43.3, "asymmetry": 0.0}, "Se": {"Vzz_1e21_V_per_m2": 0.018, "asymmetry": 0.0}, "O": {"Vzz_1e21_V_per_m2": 14.2, "asymmetry": 0.16, "isotope": "17O", "quadrupole_coupling_size_MHz": 8.77, "highest_NQR_line_MHz": 2.62}}}, "structure": {"cell": {"a": 4.936, "c": 5.391}, "sites": [["Al", "1a", 0, 0, 0], ["Ac", "1d", "1/3", "2/3", 0.5], ["Se", "1e", "2/3", "1/3", 0], ["O", "6l", 0.3474, 0.0587, 0.1923]], "relaxed_in": "r²SCAN", "starting_structure": "a calculated one from the Alexandria database"}, "ground_state": {"method": "r²SCAN", "program": "dft", "energy_above_hull_meV_per_atom": 48, "magnetic_order": "none"}, "notes_on_the_results": {"notes": ["By Löwdin's projections, Al's p orbital along the axis of Vzz holds 0.43 electrons, and the two across it 0.43 each on average. These counts move charge from anions to cations, so they compare only between sites with like neighbours, and to about 0.03 electron. In our tests an imbalance of under 0.2 electron followed the gradient poorly."]}, "run_times": {"this_property": ["r²SCAN single point with electric field gradients (9 atoms, 448 k-points): 23 s on 4 vCPUs (Intel Xeon).", "r²SCAN single point (9 atoms, 448 k-points): 27 s on 4 vCPUs (Intel Xeon).", "Together these used 3.3 vCPU-minutes."]}}